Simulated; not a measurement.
{"material": "amorphous Si₂Y₂O₇ on InGaAs₂", "family": "amorphous insulators on silicon, germanium and other cubic channels", "design": {"channel": "InGaAs2", "host": "Y", "guest": "Si", "share": 0.5, "nitrogen": 0}, "what": "one periodic stack of amorphous Si₂Y₂O₇ and InGaAs₂(001), with two interfaces", "formula": "Ga24In24Y26As40O103Si26", "method": "A stack is periodic, with two abrupt interfaces on InGaAs₂(001), and has no native oxide, interlayer, hydrogen or fixed charge. Both of the channel's faces end in Ga and In. The insulator has just enough extra anions to take the electrons of the faces' cut bonds. The channel is an unstrained, ordered cell of eight atoms, and not a random alloy. The insulator was melted and quenched between the faces by the learned potential PET-MAD, with every mass set to 25 u, under restraints that keep the channel whole, its back bonds free of anions, the anions apart and the film unpolarised. Then r²SCAN relaxed it for up to about eight steps at one k-point, with the channel's inner planes held, and lined up the two sides by the potentials at their atoms. The insulator's edges are medians over 6 cells of the glass alone, which PET-MAD quenched and r²SCAN relaxed. They are from PBE0 with 1/ε∞ of exact exchange, in one snapshot of PET-MAD's zero-point and 300 K vibrations. The channel's edges are HSE06's at r²SCAN's lattice, with the valence edge raised as spin–orbit coupling raises r²SCAN's. The code is our DFT code, but for the channel's lattice and spin–orbit shift and the glass's ε∞, which are VASP's.", "check_against_measurements": {"summary": "This method failed its check, against internal photoemission from one group on 12 channels and photoemission from seven groups on silicon. Between channels, a change in the insulator's conduction edge over the channel's valence edge was 0.68 eV off (root mean square), where 0.5 was allowed and predicting no change gives 0.70. A change of insulator was 0.69 eV off for electrons, against 0.64, and 0.87 for holes, against 0.92. Without silica, both were about twice as far off as predicting no change. Against internal photoemission, the conduction edges of insulators other than silica lay 0.5 eV too low on silicon, on average, and 0.5 eV too high on germanium. Barriers for holes were 0.7 eV too high on average, and Al₂O₃'s and HfO₂'s on silicon 0.9 to 2.3 eV too high. Nine of the alloy channels weren't compared, SiGe among them. The channel's gap, which the barrier for electrons subtracts, is unchecked, as are the density, the permittivity and the bonds.", "properties": {}}, "caveats": ["The potential feels no long-range field, and it sets where the ions near the interface end up, and so the interface's dipole. Melting eight pairs again in r²SCAN moved their mean barriers by up to 0.7 eV, and the standard errors leave that out.", "A stack has a gap if r²SCAN gives it over 0.3 eV at its one k-point. The others are averaged in, and the mean is unsound if they are the majority.", "By our own rule, a cell is partly crystallised if its cations' strongest Bragg peak is over half a perfect crystal's. Glassy ones have 0.15 to 0.4 of it, and some lie between.", "The hybrid's gaps of these glasses can miss those of real films by about 2 eV either way. Silica's is 9.9 eV against a measured 8.9 (Afanas'ev and Stesmans, 2000)."], "this_stack": {"electron_barrier_ev": 4.017, "hole_barrier_ev": 2.763, "r2scan_gap_at_one_k_point_ev": 1.47}, "mean_of_all_stacks": {"electron_barrier_ev": 3.57, "hole_barrier_ev": 3.207, "percent_with_a_gap": 100.0}, "partly_crystallised": false, "strongest_bragg_peak_of_the_cations": 0.225, "mean_atom_of_the_channel_faces": {"bonds_to_insulator_anions": 2.062, "bonds_to_insulator_cations": 0.188, "bonds_along_the_face": 0.0, "share_with_under_four_bonds": 0.125}, "largest_force_left_ev_angstrom": 0.059, "quench_ps": 13.8, "structure_from_learned_potential": {"lattice_angstrom": [[11.782, 0.0, 0.0], [0.0, 11.782, 0.0], [0.0, 0.0, 31.785]], "sites_fractional": [["Ga", 0.9737, 0.9637, 0.4641], ["In", 0.2584, 0.2419, 0.4642], ["Ga", 0.9769, 0.4669, 0.4484], ["In", 0.2326, 0.7407, 0.4548], ["Ga", 0.5289, 0.0129, 0.4655], ["In", 0.7697, 0.2761, 0.4625], ["Ga", 0.4651, 0.4613, 0.464], ["In", 0.7725, 0.7449, 0.4668], ["As", 0.1251, 0.3653, 0.4137], ["As", 0.3909, 0.1168, 0.418], ["As", 0.1076, 0.8767, 0.4132], ["As", 0.381, 0.6127, 0.4177], ["As", 0.6123, 0.3754, 0.4173], ["As", 0.8855, 0.1212, 0.4215], ["As", 0.6229, 0.8653, 0.4221], ["As", 0.8887, 0.6254, 0.4133], ["Ga", 0.9996, 0.2436, 0.3709], ["In", 0.2523, 0.002, 0.3704], ["Ga", 0.001, 0.7496, 0.3676], ["In", 0.2489, 0.4993, 0.3682], ["Ga", 0.5007, 0.2463, 0.3714], ["In", 0.7483, 0.9992, 0.3728], ["Ga", 0.5001, 0.7469, 0.373], ["In", 0.7455, 0.4992, 0.3699], ["As", 0.1151, 0.125, 0.3243], ["As", 0.385, 0.375, 0.3243], ["As", 0.1151, 0.625, 0.3243], ["As", 0.385, 0.875, 0.3243], ["As", 0.6151, 0.125, 0.3243], ["As", 0.885, 0.375, 0.3243], ["As", 0.6151, 0.625, 0.3243], ["As", 0.885, 0.875, 0.3243], ["Ga", 0.0, 0.0, 0.278], ["In", 0.25, 0.25, 0.278], ["Ga", 0.0, 0.5, 0.278], ["In", 0.25, 0.75, 0.278], ["Ga", 0.5, 0.0, 0.278], ["In", 0.75, 0.25, 0.278], ["Ga", 0.5, 0.5, 0.278], ["In", 0.75, 0.75, 0.278], ["As", 0.1151, 0.375, 0.2317], ["As", 0.385, 0.125, 0.2317], ["As", 0.1151, 0.875, 0.2317], ["As", 0.385, 0.625, 0.2317], ["As", 0.6151, 0.375, 0.2317], ["As", 0.885, 0.125, 0.2317], ["As", 0.6151, 0.875, 0.2317], ["As", 0.885, 0.625, 0.2317], ["Ga", 0.0, 0.25, 0.1853], ["In", 0.25, 0.0, 0.1853], ["Ga", 0.0, 0.75, 0.1853], ["In", 0.25, 0.5, 0.1853], ["Ga", 0.5, 0.25, 0.1853], ["In", 0.75, 0.0, 0.1853], ["Ga", 0.5, 0.75, 0.1853], ["In", 0.75, 0.5, 0.1853], ["As", 0.1151, 0.125, 0.139], ["As", 0.385, 0.375, 0.139], ["As", 0.1151, 0.625, 0.139], ["As", 0.385, 0.875, 0.139], ["As", 0.6151, 0.125, 0.139], ["As", 0.885, 0.375, 0.139], ["As", 0.6151, 0.625, 0.139], ["As", 0.885, 0.875, 0.139], ["Ga", 0.996, 0.0092, 0.0875], ["In", 0.2451, 0.2544, 0.0925], ["Ga", 0.9985, 0.5031, 0.0935], ["In", 0.2464, 0.7535, 0.0928], ["Ga", 0.499, 0.004, 0.0928], ["In", 0.7604, 0.2415, 0.0927], ["Ga", 0.4975, 0.5023, 0.0957], ["In", 0.7463, 0.7591, 0.0914], ["As", 0.1042, 0.3758, 0.0461], ["As", 0.3992, 0.1514, 0.0474], ["As", 0.1272, 0.8846, 0.0405], ["As", 0.3749, 0.6146, 0.0499], ["As", 0.6345, 0.3921, 0.0558], ["As", 0.8823, 0.1346, 0.0365], ["As", 0.6114, 0.8848, 0.0444], ["As", 0.8961, 0.6393, 0.0474], ["Ga", 0.9746, 0.2935, 0.9912], ["In", 0.297, 0.9971, 0.0047], ["Ga", 0.0375, 0.7296, 0.9997], ["In", 0.2304, 0.506, 0.0006], ["Ga", 0.534, 0.2844, 0.0046], ["In", 0.7229, 0.0252, 0.9913], ["Ga", 0.5041, 0.731, 0.0093], ["In", 0.7736, 0.4976, 0.0047], ["O", 0.3621, 0.0982, 0.6958], ["O", 0.8999, 0.6544, 0.6662], ["O", 0.2201, 0.8646, 0.5671], ["O", 0.8901, 0.1568, 0.6647], ["Si", 0.519, 0.9661, 0.7995], ["Y", 0.0982, 0.2784, 0.8093], ["O", 0.0994, 0.5512, 0.7224], ["O", 0.6541, 0.5518, 0.5765], ["O", 0.4579, 0.66, 0.8138], ["O", 0.185, 0.4489, 0.7902], ["O", 0.7444, 0.7199, 0.9425], ["O", 0.3752, 0.4233, 0.8673], ["Si", 0.1279, 0.3389, 0.9107], ["O", 0.2838, 0.8785, 0.9115], ["O", 0.0899, 0.0021, 0.9014], ["O", 0.672, 0.8003, 0.6715], ["O", 0.7034, 0.0506, 0.6972], ["O", 0.0296, 0.4212, 0.8905], ["Y", 0.3148, 0.7853, 0.6295], ["O", 0.7153, 0.289, 0.5265], ["O", 0.4056, 0.4438, 0.6139], ["Si", 0.4114, 0.897, 0.9342], ["O", 0.1493, 0.2572, 0.6422], ["O", 0.6459, 0.526, 0.9165], ["Y", 0.0464, 0.6075, 0.9066], ["O", 0.8722, 0.5999, 0.5888], ["Si", 0.5442, 0.8541, 0.5523], ["O", 0.5162, 0.5058, 0.5165], ["O", 0.0586, 0.7145, 0.6061], ["O", 0.5397, 0.4856, 0.7571], ["Si", 0.2118, 0.9731, 0.8829], ["Y", 0.3499, 0.0188, 0.5697], ["O", 0.7853, 0.719, 0.7599], ["O", 0.0304, 0.6309, 0.789], ["Y", 0.8273, 0.3881, 0.8795], ["O", 0.1517, 0.0638, 0.7079], ["Y", 0.9433, 0.7396, 0.7319], ["Y", 0.3646, 0.5036, 0.803], ["O", 0.2682, 0.9024, 0.7289], ["O", 0.5317, 0.0628, 0.8341], ["O", 0.6723, 0.0412, 0.9254], ["O", 0.6233, 0.8735, 0.8054], ["Y", 0.4206, 0.335, 0.5601], ["O", 0.5104, 0.2046, 0.9059], ["Si", 0.5478, 0.7532, 0.6848], ["O", 0.6725, 0.8745, 0.5698], ["Y", 0.3981, 0.2157, 0.8557], ["Si", 0.8481, 0.8141, 0.9432], ["O", 0.5374, 0.9987, 0.7503], ["O", 0.3334, 0.5816, 0.7336], ["O", 0.2359, 0.7077, 0.8], ["Si", 0.6329, 0.1775, 0.9243], ["Si", 0.7628, 0.979, 0.5771], ["O", 0.7203, 0.6052, 0.5032], ["Y", 0.6502, 0.6309, 0.7972], ["O", 0.2857, 0.0675, 0.8593], ["O", 0.6766, 0.2381, 0.6599], ["O", 0.5027, 0.3955, 0.9655], ["O", 0.2614, 0.9573, 0.6429], ["Y", 0.216, 0.0061, 0.7872], ["Si", 0.8886, 0.1249, 0.8121], ["O", 0.1271, 0.6232, 0.9724], ["O", 0.8855, 0.9273, 0.5816], ["O", 0.7397, 0.0689, 0.5389], ["Si", 0.2031, 0.2347, 0.5968], ["Si", 0.6057, 0.6016, 0.5325], ["O", 0.6843, 0.7027, 0.8622], ["O", 0.2477, 0.607, 0.8803], ["O", 0.8247, 0.3744, 0.7006], ["O", 0.1889, 0.276, 0.8719], ["O", 0.7263, 0.0544, 0.6172], ["O", 0.5509, 0.7268, 0.5334], ["Y", 0.3518, 0.7648, 0.8552], ["O", 0.8227, 0.3708, 0.6184], ["O", 0.3992, 0.0227, 0.9533], ["O", 0.5817, 0.6057, 0.9868], ["O", 0.828, 0.0224, 0.8363], ["O", 0.1379, 0.7119, 0.5138], ["O", 0.1248, 0.1388, 0.5723], ["Si", 0.1041, 0.7387, 0.8105], ["O", 0.3722, 0.3562, 0.4903], ["Y", 0.2394, 0.2449, 0.7116], ["Y", 0.7093, 0.887, 0.7372], ["O", 0.4316, 0.8244, 0.6831], ["O", 0.049, 0.8428, 0.7836], ["Y", 0.3794, 0.7654, 0.7518], ["Si", 0.0723, 0.5089, 0.7715], ["O", 0.0975, 0.2134, 0.4911], ["Si", 0.1323, 0.1115, 0.5217], ["Si", 0.2542, 0.7497, 0.5397], ["Si", 0.7317, 0.6338, 0.902], ["O", 0.2202, 0.3517, 0.5694], ["O", 0.8392, 0.8959, 0.9824], ["O", 0.9, 0.2525, 0.8323], ["O", 0.0465, 0.7344, 0.8573], ["Si", 0.3205, 0.5052, 0.9015], ["O", 0.0246, 0.084, 0.8037], ["O", 0.4185, 0.5697, 0.9295], ["O", 0.2292, 0.4323, 0.9325], ["O", 0.238, 0.6415, 0.6639], ["O", 0.4528, 0.8668, 0.5898], ["O", 0.2563, 0.4311, 0.6819], ["O", 0.8867, 0.4083, 0.4884], ["Si", 0.7414, 0.3639, 0.66], ["O", 0.5605, 0.7291, 0.7355], ["O", 0.0421, 0.4978, 0.6306], ["O", 0.5271, 0.6461, 0.6538], ["O", 0.8545, 0.5737, 0.8958], ["O", 0.9699, 0.7489, 0.947], ["O", 0.4391, 0.3251, 0.7986], ["O", 0.6514, 0.4657, 0.6615], ["O", 0.3417, 0.7834, 0.503], ["Si", 0.759, 0.1204, 0.6591], ["Si", 0.6452, 0.1671, 0.5293], ["O", 0.2689, 0.0918, 0.5131], ["Si", 0.2663, 0.9978, 0.6913], ["O", 0.8999, 0.8462, 0.4918], ["O", 0.3946, 0.9003, 0.8025], ["O", 0.6153, 0.1404, 0.4792], ["Si", 0.228, 0.5531, 0.7026], ["O", 0.4467, 0.3145, 0.7155], ["O", 0.2393, 0.1886, 0.78], ["O", 0.0556, 0.2651, 0.7238], ["Y", 0.8023, 0.3439, 0.7709], ["Y", 0.4652, 0.4789, 0.6763], ["O", 0.0579, 0.9971, 0.5126], ["O", 0.7401, 0.4601, 0.8187], ["O", 0.4953, 0.8592, 0.8966], ["O", 0.4096, 0.8102, 0.9739], ["O", 0.6322, 0.1896, 0.9774], ["O", 0.1864, 0.8894, 0.8419], ["O", 0.5331, 0.1822, 0.5571], ["O", 0.3331, 0.1872, 0.5979], ["O", 0.7295, 0.2553, 0.9038], ["Y", 0.7206, 0.636, 0.6354], ["Y", 0.2267, 0.5073, 0.6093], ["O", 0.872, 0.3934, 0.9678], ["O", 0.2945, 0.6569, 0.5745], ["O", 0.0806, 0.2654, 0.9496], ["Si", 0.5198, 0.3496, 0.759], ["Si", 0.9739, 0.619, 0.624], ["Y", 0.6709, 0.9201, 0.8711], ["Y", 0.5431, 0.1425, 0.7098], ["Y", 0.8059, 0.4506, 0.5531], ["Si", 0.5372, 0.5203, 0.9499], ["O", 0.8914, 0.9103, 0.7207], ["O", 0.9744, 0.4196, 0.7793], ["O", 0.8427, 0.8708, 0.897], ["O", 0.6285, 0.268, 0.7548], ["Y", 0.9697, 0.0794, 0.7214], ["O", 0.5029, 0.955, 0.5198], ["Y", 0.9885, 0.3335, 0.6655], ["Y", 0.0195, 0.8353, 0.5542], ["Y", 0.9832, 0.9189, 0.8554], ["O", 0.8397, 0.1507, 0.7655]]}, "structure_after_r2scan": {"lattice_angstrom": [[11.782, 0.0, 0.0], [0.0, 11.782, 0.0], [0.0, 0.0, 31.785]], "sites_fractional": [["Ga", 0.9682, 0.9609, 0.4651], ["In", 0.2526, 0.2389, 0.4632], ["Ga", 0.9714, 0.4619, 0.4503], ["In", 0.2298, 0.7423, 0.4556], ["Ga", 0.5305, 0.0075, 0.4653], ["In", 0.7608, 0.2709, 0.4643], ["Ga", 0.4592, 0.4584, 0.4642], ["In", 0.7694, 0.7414, 0.4672], ["As", 0.1206, 0.365, 0.4137], ["As", 0.3916, 0.1153, 0.4187], ["As", 0.1037, 0.8763, 0.4135], ["As", 0.3788, 0.6138, 0.4185], ["As", 0.6082, 0.3727, 0.4179], ["As", 0.8832, 0.1212, 0.4225], ["As", 0.6218, 0.8613, 0.4215], ["As", 0.8883, 0.6228, 0.4141], ["Ga", 0.9969, 0.2422, 0.3711], ["In", 0.2512, 0.0008, 0.3712], ["Ga", 0.9998, 0.7476, 0.3679], ["In", 0.2474, 0.499, 0.3689], ["Ga", 0.499, 0.245, 0.3713], ["In", 0.7477, 0.9987, 0.3733], ["Ga", 0.4978, 0.7452, 0.3727], ["In", 0.7436, 0.4972, 0.3709], ["As", 0.1151, 0.125, 0.3243], ["As", 0.385, 0.375, 0.3243], ["As", 0.1151, 0.625, 0.3243], ["As", 0.385, 0.875, 0.3243], ["As", 0.6151, 0.125, 0.3243], ["As", 0.885, 0.375, 0.3243], ["As", 0.6151, 0.625, 0.3243], ["As", 0.885, 0.875, 0.3243], ["Ga", 0.0, 0.0, 0.278], ["In", 0.25, 0.25, 0.278], ["Ga", 0.0, 0.5, 0.278], ["In", 0.25, 0.75, 0.278], ["Ga", 0.5, 0.0, 0.278], ["In", 0.75, 0.25, 0.278], ["Ga", 0.5, 0.5, 0.278], ["In", 0.75, 0.75, 0.278], ["As", 0.1151, 0.375, 0.2317], ["As", 0.385, 0.125, 0.2317], ["As", 0.1151, 0.875, 0.2317], ["As", 0.385, 0.625, 0.2317], ["As", 0.6151, 0.375, 0.2317], ["As", 0.885, 0.125, 0.2317], ["As", 0.6151, 0.875, 0.2317], ["As", 0.885, 0.625, 0.2317], ["Ga", 0.0, 0.25, 0.1853], ["In", 0.25, 0.0, 0.1853], ["Ga", 0.0, 0.75, 0.1853], ["In", 0.25, 0.5, 0.1853], ["Ga", 0.5, 0.25, 0.1853], ["In", 0.75, 0.0, 0.1853], ["Ga", 0.5, 0.75, 0.1853], ["In", 0.75, 0.5, 0.1853], ["As", 0.1151, 0.125, 0.139], ["As", 0.385, 0.375, 0.139], ["As", 0.1151, 0.625, 0.139], ["As", 0.385, 0.875, 0.139], ["As", 0.6151, 0.125, 0.139], ["As", 0.885, 0.375, 0.139], ["As", 0.6151, 0.625, 0.139], ["As", 0.885, 0.875, 0.139], ["Ga", 0.9945, 0.0086, 0.0873], ["In", 0.2421, 0.2577, 0.0927], ["Ga", 0.9977, 0.5026, 0.0937], ["In", 0.2465, 0.7544, 0.0922], ["Ga", 0.4963, 0.0046, 0.092], ["In", 0.7617, 0.2389, 0.093], ["Ga", 0.4973, 0.5009, 0.0959], ["In", 0.7432, 0.7625, 0.0914], ["As", 0.1016, 0.3764, 0.0456], ["As", 0.3969, 0.1567, 0.0474], ["As", 0.1242, 0.8845, 0.0398], ["As", 0.3762, 0.613, 0.0497], ["As", 0.6307, 0.3854, 0.0567], ["As", 0.8801, 0.1319, 0.0359], ["As", 0.6067, 0.8835, 0.0431], ["As", 0.8909, 0.6369, 0.0495], ["Ga", 0.9665, 0.2959, 0.9916], ["In", 0.2896, 0.0059, 0.005], ["Ga", 0.0317, 0.7251, 0.0021], ["In", 0.229, 0.509, 0.0007], ["Ga", 0.5356, 0.2784, 0.0035], ["In", 0.7173, 0.0243, 0.9898], ["Ga", 0.509, 0.7223, 0.0076], ["In", 0.7628, 0.4993, 0.007], ["O", 0.3518, 0.0997, 0.6983], ["O", 0.8941, 0.6535, 0.6673], ["O", 0.214, 0.8681, 0.5679], ["O", 0.8796, 0.15, 0.6681], ["Si", 0.5, 0.9758, 0.7913], ["Y", 0.0845, 0.2828, 0.8083], ["O", 0.0958, 0.5546, 0.7234], ["O", 0.6497, 0.5506, 0.576], ["O", 0.4544, 0.6614, 0.8145], ["O", 0.1679, 0.4531, 0.7933], ["O", 0.7254, 0.7311, 0.9383], ["O", 0.3725, 0.4161, 0.8713], ["Si", 0.115, 0.3401, 0.9104], ["O", 0.2908, 0.8893, 0.9152], ["O", 0.0945, 0.0044, 0.9057], ["O", 0.6648, 0.7987, 0.6723], ["O", 0.6929, 0.0571, 0.7049], ["O", 0.0163, 0.4242, 0.8917], ["Y", 0.3029, 0.7881, 0.63], ["O", 0.7025, 0.2858, 0.5286], ["O", 0.3975, 0.4419, 0.6127], ["Si", 0.4228, 0.8899, 0.9354], ["O", 0.1424, 0.2517, 0.6435], ["O", 0.6268, 0.5371, 0.9108], ["Y", 0.0339, 0.6066, 0.9082], ["O", 0.8677, 0.5923, 0.5905], ["Si", 0.5396, 0.8481, 0.5528], ["O", 0.5113, 0.5015, 0.5163], ["O", 0.0537, 0.7095, 0.6067], ["O", 0.5648, 0.4861, 0.7464], ["Si", 0.2161, 0.9804, 0.886], ["Y", 0.3568, 0.0222, 0.5662], ["O", 0.7783, 0.7207, 0.7617], ["O", 0.0201, 0.6327, 0.7904], ["Y", 0.8162, 0.3904, 0.878], ["O", 0.1465, 0.0658, 0.7146], ["Y", 0.9355, 0.7407, 0.7329], ["Y", 0.3371, 0.5194, 0.8101], ["O", 0.2661, 0.9056, 0.7338], ["O", 0.4599, 0.1065, 0.7945], ["O", 0.6803, 0.0368, 0.9226], ["O", 0.6222, 0.9329, 0.8082], ["Y", 0.4086, 0.3323, 0.5597], ["O", 0.5145, 0.1775, 0.8927], ["Si", 0.5423, 0.7475, 0.6858], ["O", 0.6672, 0.866, 0.5715], ["Y", 0.3864, 0.2291, 0.848], ["Si", 0.8408, 0.8106, 0.9439], ["O", 0.5161, 0.9542, 0.7411], ["O", 0.3265, 0.58, 0.7374], ["O", 0.2299, 0.7075, 0.8025], ["Si", 0.6283, 0.169, 0.9198], ["Si", 0.7543, 0.9716, 0.5822], ["O", 0.7146, 0.6019, 0.5023], ["Y", 0.6439, 0.6171, 0.7933], ["O", 0.2887, 0.0764, 0.8631], ["O", 0.6687, 0.2328, 0.6594], ["O", 0.5209, 0.3821, 0.9611], ["O", 0.2447, 0.9525, 0.6483], ["Y", 0.2265, 0.0187, 0.7907], ["Si", 0.8859, 0.1259, 0.815], ["O", 0.1254, 0.6262, 0.9733], ["O", 0.8785, 0.9219, 0.5845], ["O", 0.7305, 0.0692, 0.5469], ["Si", 0.1926, 0.233, 0.5971], ["Si", 0.6009, 0.5978, 0.5318], ["O", 0.6816, 0.708, 0.8574], ["O", 0.2578, 0.6026, 0.8787], ["O", 0.8158, 0.3693, 0.6999], ["O", 0.175, 0.2808, 0.8711], ["O", 0.7156, 0.0326, 0.6253], ["O", 0.5445, 0.7225, 0.5327], ["Y", 0.3508, 0.7713, 0.8565], ["O", 0.8229, 0.359, 0.6178], ["O", 0.4246, 0.0016, 0.9644], ["O", 0.5887, 0.5895, 0.9878], ["O", 0.831, 0.0243, 0.8412], ["O", 0.1329, 0.7156, 0.5139], ["O", 0.1096, 0.1447, 0.5713], ["Si", 0.0974, 0.7366, 0.8117], ["O", 0.3639, 0.3549, 0.49], ["Y", 0.234, 0.2479, 0.713], ["Y", 0.7013, 0.8842, 0.7373], ["O", 0.421, 0.8092, 0.6831], ["O", 0.0416, 0.8438, 0.7875], ["Y", 0.3772, 0.7658, 0.7524], ["Si", 0.0596, 0.5115, 0.7712], ["O", 0.0908, 0.2079, 0.4886], ["Si", 0.1239, 0.1108, 0.5216], ["Si", 0.2484, 0.7537, 0.5404], ["Si", 0.7196, 0.6394, 0.8987], ["O", 0.2102, 0.352, 0.5708], ["O", 0.8315, 0.8922, 0.9832], ["O", 0.8935, 0.2551, 0.8339], ["O", 0.0514, 0.7344, 0.8602], ["Si", 0.3156, 0.4989, 0.9043], ["O", 0.0225, 0.0876, 0.8067], ["O", 0.4056, 0.5528, 0.9381], ["O", 0.215, 0.433, 0.9328], ["O", 0.2364, 0.6394, 0.6651], ["O", 0.4463, 0.8643, 0.5895], ["O", 0.2523, 0.4299, 0.6833], ["O", 0.8791, 0.4026, 0.4894], ["Si", 0.7367, 0.3558, 0.6581], ["O", 0.5573, 0.7244, 0.7367], ["O", 0.0376, 0.4951, 0.6333], ["O", 0.5285, 0.6384, 0.6554], ["O", 0.8419, 0.5768, 0.8964], ["O", 0.9525, 0.7327, 0.9518], ["O", 0.4342, 0.3632, 0.7977], ["O", 0.6488, 0.4584, 0.6561], ["O", 0.3363, 0.7893, 0.504], ["Si", 0.7469, 0.1148, 0.6637], ["Si", 0.6371, 0.1617, 0.5315], ["O", 0.2609, 0.0914, 0.5134], ["Si", 0.257, 0.9979, 0.6954], ["O", 0.8938, 0.8445, 0.4928], ["O", 0.3934, 0.8965, 0.8062], ["O", 0.6202, 0.1311, 0.4809], ["Si", 0.2262, 0.5522, 0.7041], ["O", 0.4414, 0.3151, 0.7167], ["O", 0.2364, 0.2031, 0.7837], ["O", 0.0498, 0.267, 0.7261], ["Y", 0.7909, 0.34, 0.7698], ["Y", 0.4661, 0.4711, 0.6743], ["O", 0.0502, 0.9955, 0.5135], ["O", 0.7331, 0.4573, 0.8189], ["O", 0.4985, 0.8697, 0.8936], ["O", 0.4272, 0.7775, 0.9643], ["O", 0.6156, 0.1747, 0.9736], ["O", 0.1903, 0.8985, 0.8448], ["O", 0.5171, 0.1722, 0.5555], ["O", 0.3217, 0.1836, 0.5969], ["O", 0.722, 0.2594, 0.9057], ["Y", 0.7151, 0.6344, 0.6354], ["Y", 0.2202, 0.5092, 0.61], ["O", 0.8641, 0.3979, 0.9706], ["O", 0.2869, 0.6592, 0.5748], ["O", 0.0695, 0.2657, 0.9494], ["Si", 0.5172, 0.3616, 0.7577], ["Si", 0.9688, 0.6151, 0.6256], ["Y", 0.6812, 0.9075, 0.8717], ["Y", 0.5266, 0.1349, 0.7213], ["Y", 0.7995, 0.4452, 0.5545], ["Si", 0.536, 0.5126, 0.9491], ["O", 0.8846, 0.9094, 0.7219], ["O", 0.9591, 0.4245, 0.7773], ["O", 0.8537, 0.8646, 0.8978], ["O", 0.6176, 0.268, 0.76], ["Y", 0.9635, 0.0766, 0.724], ["O", 0.5045, 0.9504, 0.5198], ["Y", 0.9821, 0.3295, 0.6664], ["Y", 0.0139, 0.8352, 0.5557], ["Y", 0.9906, 0.9245, 0.8569], ["O", 0.8357, 0.1491, 0.7684]]}, "definitions": "The barrier for holes is the channel's valence edge less the insulator's, and that for electrons is the insulator's conduction edge less the channel's. By our own rule, the glass's valence edge passes over one filled level for every 20 anions, which in oxides usually puts it 0.2 to 0.7 eV under the highest, and with nitrogen can put it further. Its conduction edge passes over up to as many empty levels that are spread over fewer than ten atoms.", "run_times": ["r²SCAN and HSE06 on the channel's crystal in our DFT code (8 atoms): 279 s on 16 vCPUs (AMD EPYC).", "melt, quench and vibrations of the glass with PET-MAD, 6 runs (110 atoms): 1,613 to 2,934 s each on 4 vCPUs (AMD EPYC).", "r²SCAN relaxation of the glass in our DFT code, 6 runs (110 atoms): 93 to 789 s each on 16 vCPUs (AMD EPYC, Intel Xeon).", "levels of the glass in our DFT code, once with HSE06 and twice with dielectric-dependent PBE0, 6 runs (110 atoms): 239 to 396 s each on 16 vCPUs (AMD EPYC, Intel Xeon).", "melt and quench of the insulator on the channel with PET-MAD, 10 runs (243 atoms): 724 to 1,472 s each on 16 vCPUs (AMD EPYC, Intel Xeon).", "r²SCAN relaxation of the stack in our DFT code, 10 runs (243 atoms): 233 to 810 s each on 16 vCPUs (AMD EPYC, Intel Xeon)."]}